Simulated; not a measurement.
{"formula": "Pd3Ag8", "space_group": "C2/m", "property": "orbital make-up of the electronic states", "method": {"name": "r²SCAN, with Löwdin's projections of the states", "program": "our DFT code", "known_error": "In our tests on 61 crystals, our DFT code and VASP agreed within 0.05 eV on a centre and 1 point on a share nine times in ten, but another choice of orbitals often changes a share by 10 to 60% of itself, and typically moves a centre by 0.1 eV, or by 0.3 for an early metal's d and 0.7 for a metal's p."}, "notes": ["Our DFT code projects the states on free atoms' orbitals, made orthogonal by Löwdin's method, and our own script averages over energy, so counts and shares are approximate.", "A shell's centre is the mean energy of the middle 80% of its filled states, over all its element's atoms, and its marks are the means around their 10% and 90% points. Its count includes its share of the bonds, so a formally empty shell has one too.", "Energies are from the Fermi level, and states are counted down to −12 eV. A shell may have gaps between its marks, so its centre is a mean and needn't be a level. Weight in a distant band can pull a mark far out, and the centre too.", "Densities of states are of both spins, and are converged to about 5%, except beside narrow peaks and in dips. Those at the Fermi level are averaged over about 0.1 eV, so beside a steep edge they take in its tail."], "caution": "Some of these results are doubtful; see the notes after them.", "values": {"filled_shells": {"Pd 4d": {"electrons_per_atom": 9.6, "centre_eV": -2.12, "lower_mark_eV": -4.6, "upper_mark_eV": -1.2}, "Ag 4d": {"electrons_per_atom": 9.9, "centre_eV": -4.58, "lower_mark_eV": -5.9, "upper_mark_eV": -2.9}}, "states_at_the_fermi_level_per_eV_per_atom": 0.24, "mean_states_per_eV_per_atom_in_ranges_from_the_fermi_level": {"−1.5 to 0 eV": 0.68, "−0.3 to 0 eV": 0.24, "0 to 0.3 eV": 0.25, "0 to 1.5 eV": 0.26}, "shares_at_the_fermi_level_percent": {"Pd 4d": 25, "Ag 4d": 11, "the rest": 64}, "states_at_the_fermi_level_per_eV_per_atom_of_its_element": {"Pd 4d": 0.22, "Ag 4d": 0.038}}, "structure": {"cell": {"a": 9.022, "b": 4.05, "c": 10.316, "beta": 105.3}, "sites": [["Pd", "2a", 0, 0, 0], ["Pd", "4i", 0.0911, 0, 0.6352], ["Ag", "4i", 0.1808, 0, 0.2732], ["Ag", "4i", 0.273, 0, 0.9087], ["Ag", "4i", 0.3649, 0, 0.5446], ["Ag", "4i", 0.4537, 0, 0.1823]], "relaxed_in": "r²SCAN", "starting_structure": "a calculated one from the Alexandria database"}, "ground_state": {"method": "r²SCAN", "program": "our DFT code", "energy_above_hull_meV_per_atom": 0, "magnetic_order": "none"}, "notes_on_the_results": {"notes": ["Within 1.5 eV of the Fermi level the density of states, per eV and atom and averaged over about 0.1 eV, is highest (2.35) at the lower end of that range. Within 1.5 eV of the Fermi level it is lowest (0.23) at −0.05 eV.", "The rest of the states lies in shells that aren't named, such as most elements' outer s, or in no orbital, as between the atoms. At the Fermi level it is so large that the named shells are a poor description. Most metals' empty p shells aren't projected on, so their neighbours' counts and shares take in part of that weight."]}, "run_times": {"this_property": ["Our DFT code, r²SCAN single point with density of states (11 atoms, 10×10×10 k-mesh, 18×18×18 k-mesh for the density of states): 3.2 min on 16 vCPUs (AMD EPYC)."]}}